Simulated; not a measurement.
{"formula": "NiMoO4", "space_group": "C2/m", "property": "surface energy and band edges", "of": {"face": "(1 1 0)", "termination": "2 O, with NiO at 0.20 Å beneath it as cut"}, "method": {"name": "r²SCAN+U (U = 2.4 eV on Ni and 2.7 eV on Mo) on a slab, with HSE06 for the band edges that are marked so", "program": "dft", "known_error": "Magnets with a gap are untested, and on ten faces of other crystals ionisation energies were on average 0.8 eV too low in r²SCAN and 0.4 eV off in HSE06, and up to 1.7 and 1.1 too low. No slab in those tests had a U."}, "notes": ["The slab was started in the crystal's magnetic order, and no other was tried at the face.", "The band edges are the crystal's own, and leave out the face's states in the gap.", "The moments are sizes, for each element's outermost atoms, however deep those lie. Each is within a sphere whose radius is about 0.4 of its atom's shortest bond, so a change in that bond at the face changes the value by that alone.", "The cut breaks 8.4 Mo–O (2.33 to 2.35 Å) and 8.4 Ni–O (2.10 to 2.11 Å) bonds per nm², for the two new faces together.", "With a U, the d or f electrons at a face may have several states, and no other was sought.", "The slab is bare and stoichiometric. A learned potential (PET-OMat) chose its cut and starting positions, from which r²SCAN+U relaxed it, with its middle held. A reconstruction may have been missed.", "The remaining notes are on the crystal's structure and ground state.", "In our tests on oxides of divalent Mn or Ni, the gap in r²SCAN with a U was mostly too narrow, by up to 1.8 eV.", "r²SCAN+U can choose the wrong magnetic order, or give one to a crystal that really has none."], "caution": "The crystal's structure or ground state is in some doubt; see the notes after the results.", "structure": {"cell": {"a": 9.611, "b": 8.794, "c": 7.649, "beta": 114.04}, "sites": [["Ni", "4g", 0, 0.1856, 0], ["Ni", "4i", 0.1852, 0, 0.3426], ["Mo", "4h", 0, 0.2188, 0.5], ["Mo", "4i", 0.2194, 0, 0.8619], ["O", "4i", 0.1504, 0, 0.0604], ["O", "4i", 0.1529, 0, 0.5888], ["O", "8j", 0.0012, 0.1514, 0.7368], ["O", "8j", 0.1559, 0.3381, 0.5793], ["O", "8j", 0.1612, 0.3443, 0.0783]], "relaxed_in": "r²SCAN+U (U = 2.4 eV on Ni and 2.7 eV on Mo)", "starting_structure": "a calculated one from the Materials Project", "slab": {"atoms": 72, "thickness_A": 18.6, "surface_cell": {"a": 6.51, "b": 7.65, "gamma": 107.5}}}, "values": {"surface_energy_J_per_m2": 0.54, "ionisation_energy_eV": 6.84, "electron_affinity_eV": 3.7, "ionisation_energy_hse06_eV": 7.5, "electron_affinity_hse06_eV": 3.43, "gap_at_face_eV": 2.88, "filled_surface_states_above_valence_top_eV": 0.25, "tensile_surface_stress_averaged_over_directions_N_per_m": 3.2, "outer_atoms_move_out_from_slab_middle_A": {"O": 0.02}, "moment_within_spheres_of_topmost_atoms_μB": {"Ni": 1.69}, "their_moment_within_spheres_in_the_crystal_μB": {"Ni": 1.69}}, "ground_state": {"method": "r²SCAN+U", "program": "dft", "energy_above_hull_meV_per_atom": 0, "magnetic_order": "ferromagnetic", "kind_of_order_is_decided_in_this_method": false}, "notes_on_the_results": {"notes": ["Another cut of this face gives 0.54 J/m².", "The remaining notes are on the crystal's structure and ground state.", "The magnetic order is undecided, since the lowest states are too close to rank with confidence.", "The gap depends on the order: in r²SCAN+U and on the same k-points, another state, with opposed spins and no net moment, has a gap that is 0.14 eV wider."]}, "run_times": {"this_property": ["The learned potential PET-OMat, first guess at the structure, which DFT may not use (24 atoms): 13 s on 4 vCPUs (AMD EPYC).", "The learned potential PET-OMat, screening and relaxations of candidate slabs, 4 runs: from 3.0 min (at most 96 atoms, 1 face) to 12 min (at most 96 atoms, 12 faces) on 16 vCPUs (AMD EPYC), summing to 28 min.", "r²SCAN+U relaxation in a fixed cell, 10 runs (spin-polarised, cell with vacuum): from 30 s (48 atoms, 9 k-points, 5 steps) to 2.5 min (72 atoms, 9 k-points, 9 steps) on 16 vCPUs (AMD EPYC), summing to 9.3 min.", "r²SCAN+U single point, 19 runs (spin-polarised): from 8 s (24 atoms, 48 k-points) to 99 s (72 atoms, 16 k-points, cell with vacuum) on 16 vCPUs (AMD EPYC), summing to 13 min.", "r²SCAN+U single point with band energies, 5 runs (72 atoms, spin-polarised, cell with vacuum): from 91 s (12 k-points, bands at 20 k-points) to 3.1 min (16 k-points, bands at 13 k-points) on 16 vCPUs (AMD EPYC), summing to 10 min.", "r²SCAN+U single point with band energies, 2 runs (24 atoms, bands at 1 k-point, spin-polarised): 13 s (18 k-points) and 17 s (32 k-points) on 4 vCPUs (AMD EPYC).", "HSE06 single point with band energies (24 atoms, 18 k-points, bands at 5 k-points, spin-polarised): 57 s on 16 vCPUs (AMD EPYC).", "HSE06 single point, 5 runs (48 atoms, 4 k-points, spin-polarised, cell with vacuum): 26 to 36 min each on 16 vCPUs (AMD EPYC), summing to 2.6 h.", "Together these used 58 vCPU-hours.", "These runs were for 5 cuts of its faces together."]}}